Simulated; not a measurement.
{"formula": "Ga4Al5", "space_group": "Cmmm", "property": "vacancy", "of": {"defect": "Al vacancy", "site": ["Al", "2c", 0.5, 0, 0.5], "charge": 0}, "method": {"name": "r²SCAN supercell, relaxed in a fixed cell", "program": "dft", "known_error": "In 25 pure metals the vacancy's energy was 0.3 eV from the measured one on average and up to 1.1 eV off; no alloy or metallic compound was checked, and of magnetic compounds only two oxides, whose O vacancies were 0.3 and 0.9 eV too high."}, "notes": ["It is in a supercell of 54 atoms that repeats every 9.5 Å.", "Its cell was run without spin, so no moment was looked for.", "An element's sites are numbered in the order in which the structure lists them."], "structure": {"cell": {"a": 8.683, "b": 12.533, "c": 2.8}, "sites": [["Ga", "8p", 0.1684, 0.3435, 0], ["Al", "2c", 0.5, 0, 0.5], ["Al", "4h", 0.1643, 0, 0.5], ["Al", "4i", 0, 0.1588, 0]], "relaxed_in": "r²SCAN", "starting_structure": "a calculated one from the Alexandria database"}, "values": {"formation_energy_with_its_atom_put_in_its_element_eV": -0.06, "the_same_with_no_atom_moved_eV": 0.11, "element_as": "fcc Al (space group Fm-3m)", "change_of_net_moment_muB": null}, "ground_state": {"method": "r²SCAN", "program": "dft", "energy_above_hull_meV_per_atom": 74, "magnetic_order": "none"}, "notes_on_the_results": {"notes": ["Of the sites that DFT relaxed, the cheapest is Al1. Since its energy is below zero, the perfect crystal would give up some Al to the element.", "Relaxing moves the nearest atoms: 4 Al by 0.03 Å inwards; 8 Ga by 0.10 Å inwards.", "A learned potential (PET-OMat) gave DFT its first guesses, and found no other low minimum by pushing the atoms around this vacancy. Also relaxed: Al2, 0.30 eV higher (its largest move is Ga's 0.11 Å); Al3 from its first guess, 0.52 eV higher (its largest move is Ga's 0.12 Å); Al3 from a pushed guess, 0.71 eV higher (its largest move is Al's 1.48 Å and its shortest new contact is Al–Ga at 2.74 Å). That comparison is only on the relaxation's coarser k-points.", "The remaining notes are on the crystal's structure and ground state.", "The crystal's relaxation began in space group C2/m with 9 atoms in the primitive cell, and ended within 0.03 Å of the higher symmetry of space group Cmmm."]}, "run_times": {"this_property": ["The learned potential PET-OMat, relaxations of a supercell with a vacancy (53 atoms, 3 defect positions): 50 s on 16 vCPUs (AMD EPYC).", "r²SCAN relaxation in a fixed cell, 5 runs (3×3×3 k-mesh): from 24 s to 91 s (both of those: 53 atoms, 3 steps) on 16 vCPUs, summing to 4.7 min.", "r²SCAN single point, 5 runs: from 33 s (53 atoms, 3×3×3 k-mesh) to 2.6 min (53 atoms, 168 k-points) on 16 vCPUs (Intel Xeon), summing to 5.4 min.", "r²SCAN single point (9 atoms, 162 k-points): 21 s on 4 vCPUs (Intel Xeon).", "Together these used 2.9 vCPU-hours.", "Its runs, timed or not, include those on the perfect crystal, but not any shared ones behind its element's energy."]}}